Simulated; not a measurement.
{"formula": "YbRe2O8", "space_group": "P-3m1", "property": "spin–orbit splittings at the band edges", "method": {"name": "r²SCAN with spin–orbit coupling", "program": "dft", "known_error": "In our tests on 11 semiconductors with no atom heavier than tellurium, r²SCAN's split-off energies were typically 5% under the measured ones (in Carrier and Wei, arXiv:cond-mat/0403409), while its gaps are usually too narrow, and its spin splittings have had only one test against measurement (Sakano et al., arXiv:1205.3005)."}, "notes": ["The bands, and so the gap, were made self-consistent with spin–orbit coupling, with no atom moved.", "The remaining notes are on the crystal's structure and ground state.", "r²SCAN binds trivalent Yb too weakly, by about 0.6 eV for each Yb atom beyond its usual error, and divalent YbCl₂ by 0.4, in our tests against measurement.", "r²SCAN puts ytterbium's filled 4f states too high, so the real gap may be much wider than r²SCAN's.", "With spin–orbit coupling a gap in r²SCAN+rVV10 is usually too narrow, so it needn't be nearer the real one than the gap without."], "values": {"r²SCAN_gap_without_the_coupling_eV": 0.24, "r²SCAN_gap_with_the_coupling_eV": 0.0}, "structure": {"cell": {"a": 6.244, "c": 4.91}, "sites": [["Yb", "1a", 0, 0, 0], ["Re", "2d", "1/3", "2/3", 0.3462], ["O", "2d", "1/3", "2/3", 0.695], ["O", "6i", 0.1795, 0.8205, 0.2403]], "relaxed_in": "r²SCAN+rVV10", "starting_structure": "a calculated one from the Open Quantum Materials Database"}, "ground_state": {"method": "r²SCAN+rVV10", "program": "dft", "energy_above_hull_meV_per_atom": 16, "magnetic_order": "none"}, "notes_on_the_results": {"notes": ["With the coupling any gap is under 0.05 eV in this functional, so there are no band edges to tell of.", "The remaining notes are on the crystal's structure and ground state.", "The crystal's relaxation began in space group P-3 with 11 atoms in the primitive cell, and ended within 0.03 Å of the higher symmetry of space group P-3m1.", "Spin–orbit coupling takes the ground state's density of states at the Fermi level from 0.00 to 2.56 per eV per atom."]}, "run_times": {"this_property": ["r²SCAN single point, 2 runs (11 atoms): 8 s (80 k-points) and 11 s (252 k-points) on 4 vCPUs (AMD EPYC).", "r²SCAN single point with band energies (11 atoms, 175 k-points, bands at 117 k-points): 8 s on 16 vCPUs (AMD EPYC).", "r²SCAN single point with band energies, 2 runs (11 atoms, 175 k-points): 11 s (bands at 6 k-points) and 15 s (bands at 40 k-points) on 4 vCPUs (AMD EPYC).", "r²SCAN+SOC single point with band energies (11 atoms, 150 k-points, with a search for the band edges over many further k-points): 7 s on 16 vCPUs (AMD EPYC).", "Together these used 7.0 vCPU-minutes."]}}